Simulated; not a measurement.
{"material": "amorphous Ta₀.₆Mg₀.₄O₁.₉ on Si", "family": "amorphous insulators on silicon, germanium and other cubic channels", "design": {"channel": "Si", "host": "Ta", "guest": "Mg", "share": 0.4, "nitrogen": 0}, "what": "one periodic stack of amorphous Ta₀.₆Mg₀.₄O₁.₉ and Si(001), with two interfaces", "formula": "Mg16Ta24O92Si88", "method": "A stack is periodic, with two abrupt interfaces on Si(001), and has no native oxide, interlayer, hydrogen or fixed charge. The insulator has just enough extra anions to take the electrons of the faces' cut bonds. The insulator was melted and quenched between the faces by the learned potential PET-MAD, with every mass set to 25 u, under restraints that keep the channel whole, its back bonds free of anions, the anions apart and the film unpolarised. Then r²SCAN relaxed it for up to about eight steps at one k-point, with the channel's inner planes held, and lined up the two sides by the potentials at their atoms. The insulator's edges are medians over 6 cells of the glass alone, which PET-MAD quenched and r²SCAN relaxed. They are from PBE0 with 1/ε∞ of exact exchange, in one snapshot of PET-MAD's zero-point and 300 K vibrations. The channel's edges are HSE06's at r²SCAN's lattice, with the valence edge raised as spin–orbit coupling raises r²SCAN's. The code is our DFT code, but for the channel's lattice and spin–orbit shift and the glass's ε∞, which are VASP's.", "check_against_measurements": {"summary": "This method failed its check, against internal photoemission from one group on 12 channels and photoemission from seven groups on silicon. Between channels, a change in the insulator's conduction edge over the channel's valence edge was 0.68 eV off (root mean square), where 0.5 was allowed and predicting no change gives 0.70. A change of insulator was 0.69 eV off for electrons, against 0.64, and 0.87 for holes, against 0.92. Without silica, both were about twice as far off as predicting no change. Against internal photoemission, the conduction edges of insulators other than silica lay 0.5 eV too low on silicon, on average, and 0.5 eV too high on germanium. Barriers for holes were 0.7 eV too high on average, and Al₂O₃'s and HfO₂'s on silicon 0.9 to 2.3 eV too high. Nine of the alloy channels weren't compared, SiGe among them. The channel's gap, which the barrier for electrons subtracts, is unchecked, as are the density, the permittivity and the bonds.", "properties": {}}, "caveats": ["The potential feels no long-range field, and it sets where the ions near the interface end up, and so the interface's dipole. Melting eight pairs again in r²SCAN moved their mean barriers by up to 0.7 eV, and the standard errors leave that out.", "A stack has a gap if r²SCAN gives it over 0.3 eV at its one k-point. The others are averaged in, and the mean is unsound if they are the majority.", "By our own rule, a cell is partly crystallised if its cations' strongest Bragg peak is over half a perfect crystal's. Glassy ones have 0.15 to 0.4 of it, and some lie between.", "The hybrid's gaps of these glasses can miss those of real films by about 2 eV either way. Silica's is 9.9 eV against a measured 8.9 (Afanas'ev and Stesmans, 2000)."], "against_photoemission": "This very pair wasn't compared. In the check's Ta₂O₅ on Si, the barrier for holes is 0.53 eV above one group's measured value. This design may miss by another amount.", "this_stack": {"electron_barrier_ev": 1.163, "hole_barrier_ev": 3.996, "r2scan_gap_at_one_k_point_ev": 0.769}, "mean_of_all_stacks": {"electron_barrier_ev": 1.12, "hole_barrier_ev": 4.038, "percent_with_a_gap": 90.0}, "partly_crystallised": false, "strongest_bragg_peak_of_the_cations": 0.379, "mean_atom_of_the_channel_faces": {"bonds_to_insulator_anions": 2.0, "bonds_to_insulator_cations": 0.0, "bonds_along_the_face": 0.0, "share_with_under_four_bonds": 0.0}, "largest_force_left_ev_angstrom": 0.079, "quench_ps": 14.1, "structure_from_learned_potential": {"lattice_angstrom": [[10.88, 0.0, 0.0], [0.0, 10.88, 0.0], [0.0, 0.0, 32.006]], "sites_fractional": [["Si", 0.9704, 0.9838, 0.4272], ["Si", 0.2641, 0.271, 0.4259], ["Si", 0.0193, 0.5274, 0.4281], ["Si", 0.2301, 0.7301, 0.4247], ["Si", 0.5129, 0.0219, 0.4291], ["Si", 0.7209, 0.2309, 0.4311], ["Si", 0.4691, 0.4749, 0.4242], ["Si", 0.7743, 0.7741, 0.4202], ["Si", 0.1204, 0.3791, 0.3846], ["Si", 0.3728, 0.1263, 0.3846], ["Si", 0.122, 0.8796, 0.3854], ["Si", 0.3709, 0.6236, 0.3822], ["Si", 0.6225, 0.3722, 0.3849], ["Si", 0.8662, 0.1291, 0.3855], ["Si", 0.6202, 0.8805, 0.384], ["Si", 0.8809, 0.6267, 0.3815], ["Si", 0.9976, 0.2496, 0.3422], ["Si", 0.2491, 0.0005, 0.3417], ["Si", 0.0032, 0.7536, 0.3397], ["Si", 0.2471, 0.4975, 0.3398], ["Si", 0.499, 0.2495, 0.3407], ["Si", 0.7485, 0.002, 0.3406], ["Si", 0.4998, 0.7501, 0.3412], ["Si", 0.7488, 0.4993, 0.3417], ["Si", 0.125, 0.125, 0.2974], ["Si", 0.375, 0.375, 0.2974], ["Si", 0.125, 0.625, 0.2974], ["Si", 0.375, 0.875, 0.2974], ["Si", 0.625, 0.125, 0.2974], ["Si", 0.875, 0.375, 0.2974], ["Si", 0.625, 0.625, 0.2974], ["Si", 0.875, 0.875, 0.2974], ["Si", 0.0, 0.0, 0.2549], ["Si", 0.25, 0.25, 0.2549], ["Si", 0.0, 0.5, 0.2549], ["Si", 0.25, 0.75, 0.2549], ["Si", 0.5, 0.0, 0.2549], ["Si", 0.75, 0.25, 0.2549], ["Si", 0.5, 0.5, 0.2549], ["Si", 0.75, 0.75, 0.2549], ["Si", 0.125, 0.375, 0.2124], ["Si", 0.375, 0.125, 0.2124], ["Si", 0.125, 0.875, 0.2124], ["Si", 0.375, 0.625, 0.2124], ["Si", 0.625, 0.375, 0.2124], ["Si", 0.875, 0.125, 0.2124], ["Si", 0.625, 0.875, 0.2124], ["Si", 0.875, 0.625, 0.2124], ["Si", 0.0, 0.25, 0.17], ["Si", 0.25, 0.0, 0.17], ["Si", 0.0, 0.75, 0.17], ["Si", 0.25, 0.5, 0.17], ["Si", 0.5, 0.25, 0.17], ["Si", 0.75, 0.0, 0.17], ["Si", 0.5, 0.75, 0.17], ["Si", 0.75, 0.5, 0.17], ["Si", 0.125, 0.125, 0.1275], ["Si", 0.375, 0.375, 0.1275], ["Si", 0.125, 0.625, 0.1275], ["Si", 0.375, 0.875, 0.1275], ["Si", 0.625, 0.125, 0.1275], ["Si", 0.875, 0.375, 0.1275], ["Si", 0.625, 0.625, 0.1275], ["Si", 0.875, 0.875, 0.1275], ["Si", 0.9983, 0.003, 0.085], ["Si", 0.248, 0.2495, 0.0824], ["Si", 0.0007, 0.4993, 0.0838], ["Si", 0.2488, 0.7503, 0.0865], ["Si", 0.5018, 0.9988, 0.0821], ["Si", 0.75, 0.2497, 0.0867], ["Si", 0.5011, 0.499, 0.0861], ["Si", 0.7482, 0.7518, 0.0829], ["Si", 0.1212, 0.3715, 0.0386], ["Si", 0.3737, 0.1259, 0.0391], ["Si", 0.1204, 0.8736, 0.0447], ["Si", 0.3801, 0.6275, 0.0457], ["Si", 0.6241, 0.3725, 0.0453], ["Si", 0.8727, 0.1282, 0.0434], ["Si", 0.6284, 0.8722, 0.0365], ["Si", 0.874, 0.6266, 0.0414], ["Si", 0.9638, 0.2707, 0.9974], ["Si", 0.2667, 0.9688, 0.003], ["Si", 0.0207, 0.7319, 0.9998], ["Si", 0.2356, 0.5275, 0.0048], ["Si", 0.525, 0.234, 1.0], ["Si", 0.7362, 0.028, 0.9978], ["Si", 0.4751, 0.7613, 0.9976], ["Si", 0.7608, 0.4818, 0.0033], ["O", 0.2892, 0.8612, 0.6894], ["O", 0.0887, 0.3363, 0.6263], ["O", 0.5367, 0.7804, 0.5179], ["O", 0.6967, 0.4584, 0.8809], ["Mg", 0.1078, 0.8746, 0.9152], ["O", 0.2869, 0.098, 0.6345], ["O", 0.121, 0.2809, 0.8792], ["O", 0.5404, 0.8232, 0.7351], ["O", 0.2592, 0.444, 0.7857], ["O", 0.2767, 0.079, 0.8852], ["O", 0.7105, 0.2217, 0.9122], ["Ta", 0.3705, 0.5904, 0.5843], ["Ta", 0.6248, 0.6107, 0.9114], ["O", 0.7115, 0.335, 0.7953], ["Ta", 0.7506, 0.7545, 0.6521], ["O", 0.0148, 0.046, 0.4718], ["Mg", 0.9611, 0.2578, 0.5896], ["Ta", 0.2297, 0.0304, 0.6844], ["O", 0.471, 0.9521, 0.8352], ["Mg", 0.0446, 0.8749, 0.8125], ["O", 0.8163, 0.6259, 0.7772], ["Mg", 0.9692, 0.0026, 0.6204], ["O", 0.6659, 0.0965, 0.7748], ["O", 0.2229, 0.5138, 0.8738], ["Mg", 0.8174, 0.0027, 0.7859], ["O", 0.1861, 0.0047, 0.961], ["O", 0.4885, 0.2485, 0.8643], ["O", 0.9614, 0.4815, 0.4699], ["O", 0.3901, 0.9431, 0.569], ["O", 0.4678, 0.3661, 0.7854], ["O", 0.7872, 0.6144, 0.6175], ["O", 0.7734, 0.0043, 0.8643], ["O", 0.0074, 0.2612, 0.5281], ["O", 0.0626, 0.025, 0.6761], ["O", 0.1275, 0.6291, 0.4383], ["O", 0.7687, 0.7219, 0.7082], ["O", 0.3582, 0.6831, 0.83], ["Ta", 0.5763, 0.332, 0.9019], ["Ta", 0.6008, 0.2545, 0.7638], ["O", 0.9856, 0.0602, 0.8046], ["O", 0.1288, 0.58, 0.6483], ["Ta", 0.1761, 0.7459, 0.6548], ["O", 0.2173, 0.9055, 0.8168], ["O", 0.898, 0.2349, 0.8611], ["Mg", 0.4614, 0.7531, 0.684], ["O", 0.8041, 0.0124, 0.9527], ["O", 0.1327, 0.6345, 0.0027], ["O", 0.0219, 0.7834, 0.8676], ["O", 0.6365, 0.398, 0.6297], ["Ta", 0.337, 0.8378, 0.8486], ["Ta", 0.7118, 0.4898, 0.5862], ["O", 0.2483, 0.1807, 0.5575], ["O", 0.4511, 0.3035, 0.712], ["O", 0.2559, 0.1379, 0.7255], ["O", 0.8427, 0.0596, 0.7191], ["O", 0.5009, 0.3023, 0.9555], ["Ta", 0.954, 0.6477, 0.895], ["Ta", 0.3152, 0.2966, 0.7609], ["Mg", 0.1137, 0.5041, 0.8164], ["Mg", 0.8763, 0.3791, 0.5065], ["Mg", 0.3511, 0.6289, 0.9112], ["Ta", 0.2389, 0.0171, 0.5804], ["O", 0.0048, 0.7616, 0.9499], ["O", 0.4991, 0.6882, 0.9541], ["O", 0.4424, 0.1487, 0.776], ["Mg", 0.2493, 0.3273, 0.5963], ["O", 0.9948, 0.21, 0.9521], ["O", 0.2138, 0.3734, 0.7096], ["O", 0.9547, 0.534, 0.852], ["O", 0.8714, 0.8749, 0.4397], ["O", 0.2069, 0.2118, 0.4691], ["Mg", 0.3792, 0.1272, 0.8363], ["O", 0.5664, 0.7424, 0.88], ["O", 0.8266, 0.3736, 0.5725], ["O", 0.2167, 0.9698, 0.5197], ["O", 0.8582, 0.3752, 0.9888], ["O", 0.6209, 0.1219, 0.9908], ["Mg", 0.9449, 0.9178, 0.7059], ["Ta", 0.3728, 0.8646, 0.5123], ["Ta", 0.8309, 0.1991, 0.6879], ["O", 0.3305, 0.7159, 0.5485], ["O", 0.5157, 0.5348, 0.4697], ["O", 0.5638, 0.6107, 0.7876], ["Ta", 0.6136, 0.6367, 0.502], ["O", 0.007, 0.348, 0.7977], ["Ta", 0.5055, 0.4136, 0.6706], ["O", 0.9321, 0.8515, 0.7624], ["O", 0.0543, 0.0625, 0.5717], ["O", 0.0221, 0.5109, 0.9313], ["O", 0.618, 0.1231, 0.4407], ["Ta", 0.1623, 0.1399, 0.9212], ["O", 0.7657, 0.2883, 0.4734], ["O", 0.7101, 0.7041, 0.4606], ["O", 0.5948, 0.8002, 0.6437], ["O", 0.692, 0.5405, 0.9635], ["O", 0.2239, 0.2078, 0.8057], ["O", 0.6831, 0.2777, 0.7062], ["O", 0.4528, 0.9728, 0.4733], ["O", 0.1508, 0.871, 0.6142], ["Ta", 0.0835, 0.4245, 0.6791], ["O", 0.0795, 0.6589, 0.7861], ["Ta", 0.9584, 0.6735, 0.7483], ["O", 0.864, 0.1558, 0.632], ["Mg", 0.5304, 0.9755, 0.7747], ["O", 0.3829, 0.4222, 0.6307], ["O", 0.5168, 0.5689, 0.6905], ["Ta", 0.1612, 0.4212, 0.9165], ["O", 0.2321, 0.2806, 0.9477], ["O", 0.861, 0.882, 0.6452], ["O", 0.3701, 0.8678, 0.9885], ["O", 0.2981, 0.7798, 0.4669], ["O", 0.6915, 0.8556, 0.7999], ["Mg", 0.8278, 0.4017, 0.8369], ["Ta", 0.1098, 0.1364, 0.5109], ["O", 0.4852, 0.5014, 0.9001], ["Ta", 0.049, 0.2095, 0.8252], ["O", 0.2737, 0.7983, 0.9021], ["Mg", 0.4151, 0.5278, 0.8071], ["O", 0.9604, 0.3019, 0.6984], ["O", 0.7452, 0.5543, 0.5292], ["O", 0.3683, 0.3728, 0.4398], ["O", 0.051, 0.7672, 0.6957], ["O", 0.5407, 0.5538, 0.5655], ["O", 0.9835, 0.5348, 0.7118], ["O", 0.0229, 0.0428, 0.8971], ["Ta", 0.8449, 0.1087, 0.9016], ["O", 0.341, 0.6848, 0.6369], ["Mg", 0.6364, 0.8897, 0.857], ["O", 0.7908, 0.6827, 0.9016], ["Ta", 0.6621, 0.7216, 0.7646], ["O", 0.2734, 0.5151, 0.9548], ["O", 0.2643, 0.4794, 0.5646]]}, "structure_after_r2scan": {"lattice_angstrom": [[10.88, 0.0, 0.0], [0.0, 10.88, 0.0], [0.0, 0.0, 32.006]], "sites_fractional": [["Si", 0.9723, 0.9808, 0.4254], ["Si", 0.2686, 0.2696, 0.4232], ["Si", 0.0227, 0.5266, 0.4268], ["Si", 0.2316, 0.7291, 0.4238], ["Si", 0.5183, 0.0226, 0.4265], ["Si", 0.7248, 0.2301, 0.4301], ["Si", 0.4699, 0.4731, 0.4217], ["Si", 0.7783, 0.772, 0.4195], ["Si", 0.1217, 0.3777, 0.384], ["Si", 0.3759, 0.1248, 0.383], ["Si", 0.1248, 0.8789, 0.3849], ["Si", 0.3722, 0.624, 0.3815], ["Si", 0.6258, 0.372, 0.3845], ["Si", 0.8685, 0.1283, 0.3851], ["Si", 0.623, 0.8776, 0.3838], ["Si", 0.8829, 0.6252, 0.381], ["Si", 0.9984, 0.2491, 0.3415], ["Si", 0.2498, 0.0003, 0.3408], ["Si", 0.0038, 0.7535, 0.3394], ["Si", 0.2476, 0.4975, 0.3394], ["Si", 0.501, 0.2506, 0.34], ["Si", 0.7497, 0.0015, 0.3403], ["Si", 0.5007, 0.7501, 0.3406], ["Si", 0.7498, 0.4998, 0.3411], ["Si", 0.125, 0.125, 0.2974], ["Si", 0.375, 0.375, 0.2974], ["Si", 0.125, 0.625, 0.2974], ["Si", 0.375, 0.875, 0.2974], ["Si", 0.625, 0.125, 0.2974], ["Si", 0.875, 0.375, 0.2974], ["Si", 0.625, 0.625, 0.2974], ["Si", 0.875, 0.875, 0.2974], ["Si", 0.0, 0.0, 0.2549], ["Si", 0.25, 0.25, 0.2549], ["Si", 0.0, 0.5, 0.2549], ["Si", 0.25, 0.75, 0.2549], ["Si", 0.5, 0.0, 0.2549], ["Si", 0.75, 0.25, 0.2549], ["Si", 0.5, 0.5, 0.2549], ["Si", 0.75, 0.75, 0.2549], ["Si", 0.125, 0.375, 0.2124], ["Si", 0.375, 0.125, 0.2124], ["Si", 0.125, 0.875, 0.2124], ["Si", 0.375, 0.625, 0.2124], ["Si", 0.625, 0.375, 0.2124], ["Si", 0.875, 0.125, 0.2124], ["Si", 0.625, 0.875, 0.2124], ["Si", 0.875, 0.625, 0.2124], ["Si", 0.0, 0.25, 0.17], ["Si", 0.25, 0.0, 0.17], ["Si", 0.0, 0.75, 0.17], ["Si", 0.25, 0.5, 0.17], ["Si", 0.5, 0.25, 0.17], ["Si", 0.75, 0.0, 0.17], ["Si", 0.5, 0.75, 0.17], ["Si", 0.75, 0.5, 0.17], ["Si", 0.125, 0.125, 0.1275], ["Si", 0.375, 0.375, 0.1275], ["Si", 0.125, 0.625, 0.1275], ["Si", 0.375, 0.875, 0.1275], ["Si", 0.625, 0.125, 0.1275], ["Si", 0.875, 0.375, 0.1275], ["Si", 0.625, 0.625, 0.1275], ["Si", 0.875, 0.875, 0.1275], ["Si", 0.999, 0.0026, 0.0851], ["Si", 0.2485, 0.2486, 0.0825], ["Si", 0.0007, 0.499, 0.0836], ["Si", 0.2491, 0.7495, 0.0863], ["Si", 0.5023, 0.9983, 0.0822], ["Si", 0.7501, 0.2503, 0.0866], ["Si", 0.5022, 0.4983, 0.0862], ["Si", 0.7492, 0.7507, 0.083], ["Si", 0.121, 0.3701, 0.0383], ["Si", 0.3741, 0.1249, 0.0387], ["Si", 0.1203, 0.8734, 0.0442], ["Si", 0.3817, 0.6266, 0.0455], ["Si", 0.6248, 0.3734, 0.0444], ["Si", 0.8744, 0.1287, 0.0436], ["Si", 0.6296, 0.8722, 0.0366], ["Si", 0.874, 0.6257, 0.0406], ["Si", 0.9644, 0.2695, 0.9969], ["Si", 0.2692, 0.9656, 0.003], ["Si", 0.0218, 0.7307, 0.9994], ["Si", 0.2354, 0.5269, 0.0057], ["Si", 0.5267, 0.2326, 0.0002], ["Si", 0.7376, 0.0291, 0.9988], ["Si", 0.4773, 0.7606, 0.9981], ["Si", 0.7629, 0.4803, 0.0021], ["O", 0.305, 0.8648, 0.6889], ["O", 0.1131, 0.3372, 0.625], ["O", 0.5423, 0.775, 0.5131], ["O", 0.6964, 0.4589, 0.8783], ["Mg", 0.1143, 0.8708, 0.9145], ["O", 0.31, 0.0983, 0.6333], ["O", 0.1257, 0.2799, 0.8786], ["O", 0.5548, 0.8246, 0.7332], ["O", 0.2687, 0.4462, 0.7859], ["O", 0.2827, 0.079, 0.8847], ["O", 0.719, 0.2263, 0.9129], ["Ta", 0.3898, 0.5943, 0.5847], ["Ta", 0.6257, 0.6097, 0.91], ["O", 0.7214, 0.3347, 0.7907], ["Ta", 0.7662, 0.7599, 0.6495], ["O", 0.0194, 0.0416, 0.4704], ["Mg", 0.9877, 0.2591, 0.5869], ["Ta", 0.2472, 0.0339, 0.6829], ["O", 0.48, 0.9493, 0.8335], ["Mg", 0.0514, 0.8794, 0.8126], ["O", 0.8298, 0.6294, 0.7744], ["Mg", 0.9856, 0.0061, 0.6185], ["O", 0.6752, 0.0957, 0.7677], ["O", 0.2266, 0.5132, 0.8743], ["Mg", 0.8291, 0.0064, 0.7797], ["O", 0.1901, 0.0001, 0.9599], ["O", 0.4982, 0.2432, 0.8646], ["O", 0.9675, 0.4804, 0.469], ["O", 0.4085, 0.9517, 0.5642], ["O", 0.4765, 0.3634, 0.7872], ["O", 0.8036, 0.623, 0.6135], ["O", 0.7749, 0.0033, 0.8675], ["O", 0.0172, 0.2558, 0.5251], ["O", 0.0809, 0.0312, 0.6733], ["O", 0.1289, 0.6297, 0.4376], ["O", 0.7817, 0.7266, 0.7057], ["O", 0.3593, 0.6833, 0.8234], ["Ta", 0.5811, 0.3305, 0.9023], ["Ta", 0.606, 0.2549, 0.7609], ["O", 0.9916, 0.0621, 0.803], ["O", 0.1494, 0.5837, 0.6468], ["Ta", 0.1962, 0.7511, 0.654], ["O", 0.2249, 0.9053, 0.8179], ["O", 0.9012, 0.2334, 0.8597], ["Mg", 0.483, 0.7525, 0.6819], ["O", 0.8078, 0.014, 0.9538], ["O", 0.1364, 0.6364, 0.0005], ["O", 0.0254, 0.7824, 0.8666], ["O", 0.6591, 0.395, 0.6255], ["Ta", 0.3472, 0.8318, 0.8474], ["Ta", 0.7353, 0.491, 0.5837], ["O", 0.2676, 0.1859, 0.5561], ["O", 0.4656, 0.3116, 0.7134], ["O", 0.2722, 0.1408, 0.7243], ["O", 0.8624, 0.0703, 0.7155], ["O", 0.5029, 0.3006, 0.9553], ["Ta", 0.9536, 0.6493, 0.8941], ["Ta", 0.3236, 0.2986, 0.7618], ["Mg", 0.1225, 0.5071, 0.817], ["Mg", 0.8845, 0.376, 0.505], ["Mg", 0.3549, 0.626, 0.9147], ["Ta", 0.2594, 0.0256, 0.5781], ["O", 0.005, 0.7598, 0.9489], ["O", 0.5049, 0.6891, 0.954], ["O", 0.4534, 0.1483, 0.7763], ["Mg", 0.2761, 0.3294, 0.5961], ["O", 0.9953, 0.2077, 0.9512], ["O", 0.2239, 0.3761, 0.7099], ["O", 0.9571, 0.535, 0.8511], ["O", 0.8738, 0.8734, 0.4395], ["O", 0.2147, 0.207, 0.4667], ["Mg", 0.3874, 0.1243, 0.8363], ["O", 0.5591, 0.7393, 0.8777], ["O", 0.8605, 0.3842, 0.5732], ["O", 0.2251, 0.9701, 0.5191], ["O", 0.8599, 0.374, 0.9871], ["O", 0.6225, 0.1215, 0.9894], ["Mg", 0.9628, 0.9242, 0.7028], ["Ta", 0.3835, 0.8625, 0.5097], ["Ta", 0.8414, 0.2063, 0.6832], ["O", 0.3432, 0.7201, 0.5503], ["O", 0.5182, 0.532, 0.4674], ["O", 0.5762, 0.6122, 0.786], ["Ta", 0.6195, 0.6275, 0.4997], ["O", 0.0149, 0.3499, 0.7974], ["Ta", 0.5361, 0.4099, 0.6701], ["O", 0.9448, 0.8564, 0.7594], ["O", 0.0738, 0.0677, 0.5713], ["O", 0.023, 0.5117, 0.93], ["O", 0.6209, 0.1232, 0.4401], ["Ta", 0.1674, 0.1369, 0.921], ["O", 0.7715, 0.2837, 0.473], ["O", 0.7204, 0.6968, 0.4601], ["O", 0.6114, 0.8083, 0.6417], ["O", 0.6969, 0.5377, 0.9609], ["O", 0.2309, 0.2088, 0.8048], ["O", 0.6872, 0.2818, 0.7003], ["O", 0.4565, 0.9718, 0.4705], ["O", 0.1707, 0.8722, 0.6131], ["Ta", 0.1005, 0.4297, 0.6767], ["O", 0.0895, 0.659, 0.7847], ["Ta", 0.9728, 0.6778, 0.7457], ["O", 0.8795, 0.1598, 0.6285], ["Mg", 0.5415, 0.9746, 0.7738], ["O", 0.4094, 0.4192, 0.6316], ["O", 0.5504, 0.5678, 0.6874], ["Ta", 0.1628, 0.4209, 0.9169], ["O", 0.232, 0.278, 0.9477], ["O", 0.8779, 0.887, 0.6437], ["O", 0.3717, 0.8652, 0.9873], ["O", 0.2996, 0.7768, 0.4668], ["O", 0.7038, 0.8569, 0.7985], ["Mg", 0.831, 0.4001, 0.8361], ["Ta", 0.1186, 0.1303, 0.5076], ["O", 0.4868, 0.5, 0.8998], ["Ta", 0.0523, 0.2114, 0.8254], ["O", 0.2793, 0.7903, 0.9002], ["Mg", 0.4277, 0.5281, 0.8067], ["O", 0.9664, 0.3135, 0.6931], ["O", 0.7492, 0.5317, 0.5245], ["O", 0.3706, 0.3715, 0.4383], ["O", 0.0689, 0.7718, 0.6943], ["O", 0.5582, 0.565, 0.5653], ["O", 0.9984, 0.5415, 0.7086], ["O", 0.0283, 0.0426, 0.8955], ["Ta", 0.85, 0.109, 0.9033], ["O", 0.3623, 0.6857, 0.6381], ["Mg", 0.645, 0.8837, 0.8566], ["O", 0.7888, 0.6869, 0.8978], ["Ta", 0.6752, 0.7227, 0.7629], ["O", 0.2759, 0.5106, 0.9557], ["O", 0.2883, 0.4804, 0.5645]]}, "definitions": "The barrier for holes is the channel's valence edge less the insulator's, and that for electrons is the insulator's conduction edge less the channel's. By our own rule, the glass's valence edge passes over one filled level for every 20 anions, which in oxides usually puts it 0.2 to 0.7 eV under the highest, and with nitrogen can put it further. Its conduction edge passes over up to as many empty levels that are spread over fewer than ten atoms.", "run_times": ["r²SCAN and HSE06 on the channel's crystal in our DFT code (8 atoms): 26 s on 16 vCPUs (Intel Xeon).", "melt, quench and vibrations of the glass with PET-MAD, 6 runs (107 atoms): 2,184 to 2,443 s each on 4 vCPUs (AMD EPYC).", "r²SCAN relaxation of the glass in our DFT code, 6 runs (107 atoms): 145 to 549 s each on 16 vCPUs (AMD EPYC, Intel Xeon).", "levels of the glass in our DFT code, once with HSE06 and twice with dielectric-dependent PBE0, 6 runs (107 atoms): 219 to 254 s each on 16 vCPUs (AMD EPYC).", "melt and quench of the insulator on the channel with PET-MAD, 10 runs (220 atoms): 977 to 1,294 s each on 16 vCPUs (AMD EPYC).", "r²SCAN relaxation of the stack in our DFT code, 10 runs (220 atoms): 113 to 414 s each on 16 vCPUs (AMD EPYC, Intel Xeon)."]}